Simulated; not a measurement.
{"formula": "Pb2PaCl8", "space_group": "C2/m", "property": "magnetic ordering temperature, exchange couplings and magnons", "method": {"name": "r²SCAN+rVV10 fit to collinear orders' energies, with a classical Monte Carlo", "program": "The DFT code and UppASD 6.0.2", "known_error": "Our tests had too few crystals with such spins to give its error."}, "notes": ["These values belong to the calculated collinear order, which may well not be the real one, and another order would have others.", "The couplings are from the energies of collinear orders, with the relaxed crystal held. 10 runs were made, in cells of up to 22 atoms. The k-meshes have 16 to 24 points.", "The Curie–Weiss temperature is much rougher than an ordering temperature, and can have the wrong sign where couplings compete.", "With the same couplings, quantum spins S would have mean-field and Curie–Weiss temperatures (S + 1)/S times as large as these classical ones.", "The remaining notes are on the crystal's structure and ground state.", "Few compounds of Pa have been made, so a missing competing phase is likelier than usual.", "A partly filled 5f shell has several states in r²SCAN, and a calculation can end in one that is up to 0.1 eV per atom above the lowest, with another gap and another ranking of the magnetic orders.", "r²SCAN puts the filled 5f levels of protactinium too high and the empty ones too low, so the real gap may be much wider than r²SCAN's, as it was by 1.5 to 2 eV in our tests of three dioxides.", "The ground state's two gaps alone don't show whether spin–orbit coupling has inverted the bands.", "With spin–orbit coupling a gap in r²SCAN+rVV10 is usually too narrow, unless the bands are inverted, so it needn't be nearer the real one than the gap without.", "r²SCAN+rVV10 can choose the wrong magnetic order, or give one to a crystal that really has none."], "caution": "Some of these results are doubtful; see the notes after them.", "structure": {"cell": {"a": 13.495, "b": 6.53, "c": 7.684, "beta": 92.5}, "sites": [["Pb", "4i", 0.1406, 0, 0.5352], ["Pa", "2a", 0, 0, 0], ["Cl", "4i", 0.1879, 0, 0.9088], ["Cl", "4i", 0.3133, 0, 0.3982], ["Cl", "8j", 0.042, 0.2573, 0.2589]], "relaxed_in": "r²SCAN+rVV10", "starting_structure": "a calculated one from the Alexandria database"}, "values": {"curie_temperature_K": null}, "ground_state": {"method": "r²SCAN+rVV10", "program": "dft", "energy_above_hull_meV_per_atom": 110, "magnetic_order": "ferromagnetic", "kind_of_order_is_decided_in_this_method": false}, "notes_on_the_results": {"notes": ["Because of the f moments of Pa, none of the figures below is given as a value.", "They are fitted to E = −Σ J e·e over pairs of unit vectors, so a positive J favours parallel spins. There are 3 couplings, out to 7.7 Å, which take in those of longer bonds. The fit misses the energies by 0.00 meV per spin, where those energies span 0.12 meV per spin. The spins are Pa 1.0 μB, by the orders' net moments. Spin–orbit coupling is left out, and the functional describes the f moments of Pa badly, so what follows may be far from the truth. One of the orders lies 0.07 meV per spin below the calculated order.", "The chief couplings in meV, each with the first atom's number of such neighbours: Pa–Pa −0.04 (2 at 6.53 Å), +0.01 (4 at 7.50 Å), +0.02 (2 at 7.68 Å).", "All of one atom's couplings add up to: Pa −0.03 meV.", "Cooled in UppASD, the model ends in a spiral or canted state, 0.07 meV per spin below this order. In that state the Pa–Pa pairs at 6.53 Å that are parallel in this order have a mean cosine of −0.99, and the Pa–Pa pairs at 7.50 Å that are parallel in this order have a mean cosine of +0.06.", "In a classical Monte Carlo (UppASD) the cooled state orders at 0.19 K, against 0.44 K in mean field. That state isn't the collinear order that was calculated. In one direction its order has next to no stiffness, since its layers or chains are hardly coupled or since couplings cancel, and a lone layer or chain of such spins never quite orders. So the Monte Carlo's figure is only an estimate: the temperature at which the order spreads across the finite sample that was simulated, or across one of its layers. Whether and where the real crystal orders would depend on its anisotropy and on quantum fluctuations, which are left out. The Curie–Weiss temperature is −0.10 K for these classical spins.", "The remaining notes are on the crystal's structure and ground state.", "The ground state's moments on protactinium are the spins alone, without the orbital moments that spin–orbit coupling brings. The real moments on protactinium, and their order, may be quite different, or they may vanish.", "The magnetic order is undecided, since the lowest states are too close to rank with confidence."]}, "run_times": {"this_property": ["r²SCAN+rVV10 single point, 10 runs (22 atoms, spin-polarised): from 8 s to 15 s (both of those: 18 k-points) on 16 vCPUs, summing to 1.9 min.", "UppASD, classical Heisenberg Monte Carlo temperature scan with the model's ground state (1 spin and 4 couplings per cell, supercells of some thousands of spins): 37 s on 16 vCPUs (AMD EPYC).", "Together these used 41 vCPU-minutes."]}}